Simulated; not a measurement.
{"formula": "SrLaNi2As2", "space_group": "P-3m1", "property": "relaxed structure and formation energy", "method": {"name": "r²SCAN", "program": "dft", "known_error": "On compounds other than oxides and halides in our tests, it missed measured formation enthalpies by 0.06 eV per atom and volumes by 1.6% on average. Its competing phases and elements may have used any of our builds. Put on one zero, their energies agreed within 0.13 meV per atom in nine of ten, but about one magnetic run in fifty ended in another state."}, "notes": ["A learned potential took the relaxation's first steps, and DFT finished it. No distortion of lower symmetry was looked for, except any that an order of spins or orbitals brings, so the crystal may be unstable against one.", "The hull is built from a list of measured and predicted phases of these elements, in the same method. Most of those were relaxed by a learned potential and then loosely by DFT, which in a few left the potential's cell as it was.", "In our tests the cohesive energies of 22 transition metals missed by 0.4 eV per atom on average, and a compound carries its elements' errors in proportion.", "The states at the Fermi level are averaged over about 0.1 eV.", "Our list of phases has no other structure of this formula, so none was compared."], "values": {"formation_energy_eV_per_atom": -1.041, "energy_above_hull_meV_per_atom": 15, "cohesive_energy_eV_per_atom": 4.5, "band_gap_eV": 0.0, "states_at_fermi_level_per_eV_per_atom": 0.3, "unenhanced_sommerfeld_coefficient_mJ_per_K2_per_mol_of_atoms": 0.7, "density_g_per_cm3": 6.49, "volume_Å3_per_atom": 21.05, "magnetic_order": "none", "dimensions_of_bonding": 3, "is_polar": false, "nearest_neighbours_Å": {"Ni–As": 2.38, "La–Ni": 3.12, "Sr–As": 3.23}, "neighbours": {"Sr": "6 As at 3.23 Å [SrAs₆ octahedron, angles 79 to 101°]", "La": "6 Ni at 3.12 Å and 6 As at 3.18 Å [LaAs₆ octahedron, angles 81 to 99°]", "Ni": "3 As at 2.38 Å and 3 La at 3.12 Å [NiAs₃ trigonal plane]", "As": "3 Ni at 2.38 Å, 3 La at 3.18 Å and 3 Sr at 3.23 Å [AsNi₃La₃Sr₃ tricapped trigonal prism]"}, "shortest_distances_of_other_pairs_Å": {"Sr–Ni": 3.29}, "lowest_mixture_of_other_formulas": [{"formula": "Sr3LaAs3", "space_group": "P2_13", "share_of_atoms": 0.333, "formation_energy_eV_per_atom": -1.5, "structure_is_from": "Alexandria"}, {"formula": "LaAs", "space_group": "Fm-3m", "share_of_atoms": 0.238, "formation_energy_eV_per_atom": -1.838, "structure_is_from": "the Materials Project"}, {"formula": "SrNi5As3", "space_group": "Cmcm", "share_of_atoms": 0.214, "formation_energy_eV_per_atom": -0.551, "structure_is_from": "the Materials Project"}, {"formula": "Ni", "share_of_atoms": 0.214}], "energy_above_that_mixture_meV_per_atom": 15}, "structure": {"cell": {"a": 4.113, "c": 8.621}, "sites": [["Sr", "1a", 0, 0, 0], ["La", "1b", 0, 0, 0.5], ["Ni", "2d", "1/3", "2/3", 0.2645], ["As", "2d", "1/3", "2/3", 0.7452]], "relaxed_in": "r²SCAN", "before_relaxation": {"source": "a calculated one from the Open Quantum Materials Database", "space_group": "P-3m1", "cell": {"a": 4.139, "c": 8.52}, "sites": [["Sr", "1a", 0, 0, 0], ["La", "1b", 0, 0, 0.5], ["Ni", "2d", "1/3", "2/3", 0.2627], ["As", "2d", "1/3", "2/3", 0.7416]]}}, "notes_on_the_results": {"notes": ["Through its 6 As, Sr shares faces with 2 La, edges with 6 Sr and 6 Ni, and corners with 12 La and 6 Ni. Through its 6 As, La shares faces with 2 Sr, edges with 6 La and 6 Ni, and corners with 12 Sr and 6 Ni. Through its 3 As, Ni shares edges with 3 Sr and 3 La, and corners with 3 Sr, 3 La and 6 Ni (Ni–As–Ni 120°).", "The formation energy is relative to fcc Sr (ferromagnetic in r²SCAN, unlike the real metal; the moments lower that metal by about 8 meV per Sr atom), double hcp La, ferromagnetic fcc Ni and black As (not its usual form).", "The relaxed crystal is itself among the listed phases, one from OQMD.", "No lower state came from starting with parallel or opposed spins."]}, "run_times": {"relaxation_and_ground_state": ["The learned potential PET-OMat, first guess at the structure, which DFT may not use (6 atoms): 8 s on 4 vCPUs (AMD EPYC).", "r²SCAN single point, 10 runs: from 9 s (6 atoms, 300 k-points, light settings) to 19 s (12 atoms, 150 k-points, spin-polarised, light settings) on 4 vCPUs (AMD EPYC), summing to 2.0 min.", "r²SCAN single point, 2 runs (12 atoms, 200 k-points, spin-polarised, light settings): 7 to 11 s each on 16 vCPUs (AMD EPYC).", "r²SCAN relaxation (6 atoms, 405 k-points, 5 steps): 16 s on 4 vCPUs (AMD EPYC).", "r²SCAN single point with band energies (6 atoms, 450 k-points, bands at 212 k-points): 23 s on 4 vCPUs (AMD EPYC).", "Together these used 16 vCPU-minutes."]}}